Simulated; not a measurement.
{"series": "recombinative desorption, as the cover of the other sites changes (reaction: Cl* + H* → HCl(g); crystal: Si; face: (001)-2×1 with rebonded SB steps; at the two atoms of the upper terrace's last dimer (Si–Cl and Ge–H))", "what_changes": "the cover of the other sites", "about": "These values are gathered from the members' own records, and the series may have further members that aren't given here. A pair of members is compared in the methods that have both. The methods disagree on it if two put it in opposite orders, each by more than any stated margin, and it's otherwise too close to tell if one is within that margin. Signs are counted likewise. A percentage is null where the mean size is within the margin. Agreement between methods doesn't show that they're right.", "quantities": [{"quantity": "the largest rise on the whole way from the reactants to the products, any desorption included, in eV", "methods_and_checks": [{"for": ["H"], "about": "Plane-wave PAW DFT on slabs in the DFT code, with no zero-point terms. A learned potential proposed the structures, r²SCAN+rVV10 converged them, and any other method is a single point on those. This sort of step missed our check against measurements. Against 6 measured barriers to the desorption of H₂ from Si, Ge and diamond, and of HCl and HBr from Ge, with zero-point terms added and the lowest of our mechanisms for each, r²SCAN+rVV10 was off by 0.33 eV on average (15% of their mean size), and too high in 4. On the same structures the error was 0.34 eV (15%) in HSE06-D3(BJ), 0.43 eV (19%) in rev-vdW-DF2, 0.49 eV (21%) in RPBE. Of 8 differences over 0.3 eV between those cases, r²SCAN+rVV10 had the right sign in 8, and was off by 0.63 eV (39%) on average. Most of the references rest on desorption peaks with an assumed prefactor, and are uncertain by about 15%. The largest misses, on diamond, are each for one mechanism. RPBE has no dispersion term, so can put a state that dispersion binds, as it does a large adsorbed molecule, far too high. The methods' agreement is therefore also counted without it. A value “on a cluster” is a hybrid's on the slab, corrected to the named method on a cluster that is cut from it, and so isn't independent of that hybrid's."}, {"for": ["none"], "about": "Plane-wave PAW DFT on slabs in the DFT code, with no zero-point terms. A learned potential proposed the structures, r²SCAN+rVV10 converged them, and any other method is a single point on those. This sort of step missed our check against measurements. Against 6 measured barriers to the desorption of H₂ from Si, Ge and diamond, and of HCl and HBr from Ge, with zero-point terms added and the lowest of our mechanisms for each, r²SCAN+rVV10 was off by 0.33 eV on average (15% of their mean size), and too high in 4. On the same structures the error was 0.34 eV (15%) in HSE06-D3(BJ), 0.43 eV (19%) in rev-vdW-DF2, 0.49 eV (21%) in RPBE. Of 8 differences over 0.3 eV between those cases, r²SCAN+rVV10 had the right sign in 8, and was off by 0.63 eV (39%) on average. Most of the references rest on desorption peaks with an assumed prefactor, and are uncertain by about 15%. The largest misses, on diamond, are each for one mechanism. RPBE has no dispersion term, so can put a state that dispersion binds, as it does a large adsorbed molecule, far too high. The methods' agreement is therefore also counted without it."}], "members": [{"member": "H", "note": "No saddle was found.", "r²SCAN+rVV10": 2.64, "CCSD(T) on a cluster": 2.58, "HSE06-D3(BJ)": 2.61, "rev-vdW-DF2": 2.33, "RPBE": 2.05, "ωB97M-V on a cluster": 2.74}, {"member": "none", "note": "No saddle was found. Its own record lists a doubt. In one of its states a bare dimer is flat, and the methods disagree on what that costs.", "r²SCAN+rVV10": 2.39, "HSE06-D3(BJ)": 2.38, "rev-vdW-DF2": 2.07, "RPBE": 1.79}], "agreement": {"margin": 0.03, "all methods but CCSD(T) on a cluster and RPBE and ωB97M-V on a cluster": {"on_each_member's_sign": {"agree": 2, "disagree": 0}, "on_each_pair's_order": {"agree": 1, "disagree": 0}}, "all methods": {"on_each_member's_sign": {"agree": 2, "disagree": 0}, "on_each_pair's_order": {"agree": 1, "disagree": 0}}, "HSE06-D3(BJ) against r²SCAN+rVV10": {"on_each_member's_sign": {"agree": 2, "disagree": 0}, "on_each_pair's_order": {"agree": 1, "disagree": 0}, "mean_difference": -0.02, "mean_absolute_difference_as_percent_of_the_mean_size": 0.8, "mean_absolute_difference_in_changes_between_members_as_percent_of_their_mean_size": 8.0}, "rev-vdW-DF2 against r²SCAN+rVV10": {"on_each_member's_sign": {"agree": 2, "disagree": 0}, "on_each_pair's_order": {"agree": 1, "disagree": 0}, "mean_difference": -0.315, "mean_absolute_difference_as_percent_of_the_mean_size": 12.5, "mean_absolute_difference_in_changes_between_members_as_percent_of_their_mean_size": 4.0}, "RPBE against r²SCAN+rVV10": {"on_each_member's_sign": {"agree": 2, "disagree": 0}, "on_each_pair's_order": {"agree": 1, "disagree": 0}, "mean_difference": -0.595, "mean_absolute_difference_as_percent_of_the_mean_size": 23.7, "mean_absolute_difference_in_changes_between_members_as_percent_of_their_mean_size": 4.0}}}, {"quantity": "the reaction energy, in eV", "methods_and_checks": [{"for": ["H"], "about": "Plane-wave PAW DFT on slabs in the DFT code, with no zero-point terms. A learned potential proposed the structures, r²SCAN+rVV10 converged them, and any other method is a single point on those. This sort of step missed our check against measurements. Against 6 measured barriers to the desorption of H₂ from Si, Ge and diamond, and of HCl and HBr from Ge, with zero-point terms added and the lowest of our mechanisms for each, r²SCAN+rVV10 was off by 0.33 eV on average (15% of their mean size), and too high in 4. On the same structures the error was 0.34 eV (15%) in HSE06-D3(BJ), 0.43 eV (19%) in rev-vdW-DF2, 0.49 eV (21%) in RPBE. Of 8 differences over 0.3 eV between those cases, r²SCAN+rVV10 had the right sign in 8, and was off by 0.63 eV (39%) on average. Most of the references rest on desorption peaks with an assumed prefactor, and are uncertain by about 15%. The largest misses, on diamond, are each for one mechanism. RPBE has no dispersion term, so can put a state that dispersion binds, as it does a large adsorbed molecule, far too high. The methods' agreement is therefore also counted without it. A value “on a cluster” is a hybrid's on the slab, corrected to the named method on a cluster that is cut from it, and so isn't independent of that hybrid's."}, {"for": ["none"], "about": "Plane-wave PAW DFT on slabs in the DFT code, with no zero-point terms. A learned potential proposed the structures, r²SCAN+rVV10 converged them, and any other method is a single point on those. This sort of step missed our check against measurements. Against 6 measured barriers to the desorption of H₂ from Si, Ge and diamond, and of HCl and HBr from Ge, with zero-point terms added and the lowest of our mechanisms for each, r²SCAN+rVV10 was off by 0.33 eV on average (15% of their mean size), and too high in 4. On the same structures the error was 0.34 eV (15%) in HSE06-D3(BJ), 0.43 eV (19%) in rev-vdW-DF2, 0.49 eV (21%) in RPBE. Of 8 differences over 0.3 eV between those cases, r²SCAN+rVV10 had the right sign in 8, and was off by 0.63 eV (39%) on average. Most of the references rest on desorption peaks with an assumed prefactor, and are uncertain by about 15%. The largest misses, on diamond, are each for one mechanism. RPBE has no dispersion term, so can put a state that dispersion binds, as it does a large adsorbed molecule, far too high. The methods' agreement is therefore also counted without it."}], "members": [{"member": "H", "r²SCAN+rVV10": 2.64, "CCSD(T) on a cluster": 2.58, "HSE06-D3(BJ)": 2.61, "rev-vdW-DF2": 2.33, "RPBE": 2.05, "ωB97M-V on a cluster": 2.74}, {"member": "none", "note": "Its own record lists a doubt. In one of its states a bare dimer is flat, and the methods disagree on what that costs.", "r²SCAN+rVV10": 2.39, "HSE06-D3(BJ)": 2.38, "rev-vdW-DF2": 2.07, "RPBE": 1.79}], "agreement": {"margin": 0.03, "all methods but CCSD(T) on a cluster and RPBE and ωB97M-V on a cluster": {"on_each_member's_sign": {"agree": 2, "disagree": 0}, "on_each_pair's_order": {"agree": 1, "disagree": 0}}, "all methods": {"on_each_member's_sign": {"agree": 2, "disagree": 0}, "on_each_pair's_order": {"agree": 1, "disagree": 0}}, "HSE06-D3(BJ) against r²SCAN+rVV10": {"on_each_member's_sign": {"agree": 2, "disagree": 0}, "on_each_pair's_order": {"agree": 1, "disagree": 0}, "mean_difference": -0.02, "mean_absolute_difference_as_percent_of_the_mean_size": 0.8, "mean_absolute_difference_in_changes_between_members_as_percent_of_their_mean_size": 8.0}, "rev-vdW-DF2 against r²SCAN+rVV10": {"on_each_member's_sign": {"agree": 2, "disagree": 0}, "on_each_pair's_order": {"agree": 1, "disagree": 0}, "mean_difference": -0.315, "mean_absolute_difference_as_percent_of_the_mean_size": 12.5, "mean_absolute_difference_in_changes_between_members_as_percent_of_their_mean_size": 4.0}, "RPBE against r²SCAN+rVV10": {"on_each_member's_sign": {"agree": 2, "disagree": 0}, "on_each_pair's_order": {"agree": 1, "disagree": 0}, "mean_difference": -0.595, "mean_absolute_difference_as_percent_of_the_mean_size": 23.7, "mean_absolute_difference_in_changes_between_members_as_percent_of_their_mean_size": 4.0}}}]}